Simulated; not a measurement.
{"pair": "O–Ag", "atomic_numbers": [8, 47], "series": ["Short-range repulsion between O and another atom", "Short-range repulsion between Ag and another atom"], "about": "The energy of two neutral atoms as they're pushed together, over that of the separate atoms in the same method. It sets how an ion scatters and slows in plasma etching, sputtering and implantation. Each value is that of the lowest electronic state found with the nuclei at rest. A real collision can be too fast to stay in that state, and can eject electrons, and in a solid the neighbours change the last few eV.", "method": "All-electron calculations in PySCF, spin-unrestricted, with scalar relativity (spin-free X2C), Gaussian nuclei, density fitting and no spin–orbit coupling. The basis is Dyall's uncontracted all-electron triple-zeta one, to which we added even-tempered diffuse functions, and d and f functions in its gaps. It has no counterpoise correction. Of the functionals, r²SCAN is the main one, and only ωB97M-V has a term for dispersion.", "search": "At each distance r²SCAN searched the spins and the numbers of filled σ, π, δ and φ orbitals, in the like double-zeta basis, with real orbitals and the symmetry C2v. It moved one electron at a time, tried the neighbouring distances' configurations and orbitals, and tried opposite spins on the two atoms. The other methods ranked up to twelve of its configurations within 2 eV of its lowest, in that basis. Its own lowest few and each of theirs were then run in the triple-zeta basis, where each method gives its lowest. They all start from r²SCAN's orbitals, so they can miss a state that it puts higher or lacks, as where Hartree–Fock would part the two spins further, or slide into another of the same symmetry. No solution's stability was tested, so one may be a saddle point, and too high. For each free atom, up to eight within 2 eV were run in every method. A d-block atom was also run from every high-spin filling of its s and d orbitals, and of their hybrids. Under about 100 eV, Hartree–Fock then made a like search of its own for the pair, and gives the lower of its two results. MP2 and CCSD(T) weren't run on that search's states.", "correlated_methods": "CCSD(T) is unrestricted MP2 in the triple-zeta basis, plus the difference between CCSD(T) and MP2 in the double-zeta one, without its highest empty orbitals. For the pair it's the lowest over the configurations that are lowest in r²SCAN, ωB97M-V or MP2. A run with an amplitude over 0.6 has broken down, and isn't counted, for the pair or for an atom. CCSD(T) also needs the same Hartree–Fock determinant in both bases. So under 100 eV it isn't given where a jump in the difference between their MP2 correlation energies suggests otherwise, as at about 0.2% of points. MP2 and CCSD(T) correlate the outer 25 of the 55 electrons, and are given only at distances where a gap still lies between those and the rest. In MP2 tests of four heavy pairs that freeze shallow shells, that raised the repulsion by up to 4% at 20 to 110 eV, and by up to 16% at a few eV.", "formulas": "ZBL, Kr–C and Molière aren't calculations of this pair. They're the general screened Coulomb formulas that simulators of sputtering and implantation use, with the last two on Firsov's screening length, as in SDTrimSP's manual (Mutzke et al., report IPP 2019-02).", "numerical_checks": "A sample of 89 pairs was searched again, about twice as widely. Atoms with open d shells are the hardest to search, and there is one such atom in 39 of those pairs, and two in 14. Of the sample's 1845 distances, the second search was over 0.05 eV lower at 5 (at worst by 0.08 eV, for Mg–La at 2.2 Å, or 4% of its energy of 2.11 eV), and the first at 4 (at worst by 0.12 eV, for Br–Zr at 2 Å, or 7.1% of its energy of -1.67 eV). At 24 test geometries of 12 pairs, a much finer grid, exact integrals on the same density, and dropping fewer nearly dependent functions each moved r²SCAN's repulsion by at most 0.004 eV, and at most 0.7%.", "lab_check": "This sort of pair hasn't been checked against measurements, which we have only for pairs of noble gases. Pairs of noble gases missed our check against 26 curves of 14 pairs, which were fitted to the scattering of fast beams between 1954 and 1974, and mostly come from one review (Leonas, Sov. Phys. Usp. 15, 266 (1973)). At the middles of those curves, from 0.4 to 78 eV, r²SCAN's closest approach is off by a mean 5.4% (the mark was 5%, the signed mean is +3.7% and the worst 13%), CCSD(T)'s by 5.4% and the ZBL formula's by 9.7%. In its changes between pairs, of a mean 0.61 Å, r²SCAN is off by 21% (the mark was a third), with the right sign in 219 of the 222 over 0.1 Å.", "free_atoms_in_r²SCAN": {"O": {"spin": 2, "highest_filled_level_eV": -7.9}, "Ag": {"spin": 1, "highest_filled_level_eV": -4.94}}, "energies_eV": [{"distance_Å": 0.2, "r²SCAN": 7130.4, "LDA": 7119.2, "PBE0": 7129.5, "ωB97M-V": 7131.7, "Hartree–Fock": 7139.2, "MP2": 7136.6, "CCSD(T)": 7136.7, "ZBL": 7066.8, "Kr–C": 6965.2, "Molière": 6747.7}, {"distance_Å": 0.25, "r²SCAN": 4423.6, "LDA": 4414.1, "PBE0": 4422.8, "ωB97M-V": 4424.5, "Hartree–Fock": 4430.6, "MP2": 4427.6, "CCSD(T)": 4427.7, "ZBL": 4396.6, "Kr–C": 4368.7, "Molière": 4312.1}, {"distance_Å": 0.3, "r²SCAN": 2883.1, "LDA": 2874.9, "PBE0": 2882.6, "ωB97M-V": 2884.1, "Hartree–Fock": 2888.9, "MP2": 2885.7, "CCSD(T)": 2886.1, "ZBL": 2892.3, "Kr–C": 2898.9, "Molière": 2941.5}, {"distance_Å": 0.35, "r²SCAN": 1973.3, "LDA": 1965.9, "PBE0": 1972.9, "ωB97M-V": 1974.3, "Hartree–Fock": 1978.0, "MP2": 1975.4, "CCSD(T)": 1975.7, "ZBL": 1983.0, "Kr–C": 2001.6, "Molière": 2100.7}, {"distance_Å": 0.4, "r²SCAN": 1409.1, "LDA": 1402.5, "PBE0": 1408.8, "ωB97M-V": 1410.1, "Hartree–Fock": 1412.9, "MP2": 1410.9, "CCSD(T)": 1411.1, "ZBL": 1404.2, "Kr–C": 1424.2, "Molière": 1550.5}, {"distance_Å": 0.45, "r²SCAN": 1032.4, "LDA": 1026.7, "PBE0": 1032.0, "ωB97M-V": 1033.0, "Hartree–Fock": 1035.4, "MP2": 1034.0, "CCSD(T)": 1033.8, "ZBL": 1020.6, "Kr–C": 1037.9, "Molière": 1172.4}, {"distance_Å": 0.5, "r²SCAN": 759.4, "LDA": 754.3, "PBE0": 758.9, "ωB97M-V": 759.8, "Hartree–Fock": 761.5, "MP2": 760.5, "CCSD(T)": 760.3, "ZBL": 757.8, "Kr–C": 771.5, "Molière": 902.6}, {"distance_Å": 0.6, "r²SCAN": 412.7, "LDA": 408.6, "PBE0": 412.2, "ωB97M-V": 412.8, "Hartree–Fock": 414.0, "MP2": 413.0, "CCSD(T)": 412.9, "ZBL": 439.7, "Kr–C": 447.0, "Molière": 555.9}, {"distance_Å": 0.7, "r²SCAN": 232.4, "LDA": 229.0, "PBE0": 232.2, "ωB97M-V": 232.5, "Hartree–Fock": 234.2, "MP2": 232.5, "CCSD(T)": 232.7, "ZBL": 268.7, "Kr–C": 272.4, "Molière": 354.5}, {"distance_Å": 0.8, "r²SCAN": 136.4, "LDA": 133.4, "PBE0": 136.4, "ωB97M-V": 136.6, "Hartree–Fock": 139.2, "MP2": 136.4, "CCSD(T)": 136.9, "ZBL": 170.6, "Kr–C": 172.5, "Molière": 231.4}, {"distance_Å": 0.9, "r²SCAN": 82.22, "LDA": 79.53, "PBE0": 82.3, "ωB97M-V": 82.53, "Hartree–Fock": 85.61, "MP2": 82.19, "CCSD(T)": 82.77, "ZBL": 111.6, "Kr–C": 112.5, "Molière": 153.6}, {"distance_Å": 1.0, "r²SCAN": 49.86, "LDA": 47.4, "PBE0": 50.03, "ωB97M-V": 50.25, "Hartree–Fock": 53.54, "MP2": 49.87, "CCSD(T)": 50.44, "ZBL": 74.76, "Kr–C": 75.11, "Molière": 103.3}, {"distance_Å": 1.1, "r²SCAN": 29.81, "LDA": 27.54, "PBE0": 30.08, "ωB97M-V": 30.28, "Hartree–Fock": 33.54, "MP2": 29.79, "CCSD(T)": 30.39, "ZBL": 51.1, "Kr–C": 51.06, "Molière": 70.22}, {"distance_Å": 1.2, "r²SCAN": 17.21, "LDA": 15.11, "PBE0": 17.58, "ωB97M-V": 17.63, "Hartree–Fock": 20.9, "MP2": 17.1, "CCSD(T)": 17.8, "ZBL": 35.54, "Kr–C": 35.21, "Molière": 48.11}, {"distance_Å": 1.3, "r²SCAN": 9.308, "LDA": 7.389, "PBE0": 9.721, "ωB97M-V": 9.735, "Hartree–Fock": 13.09, "MP2": 9.278, "CCSD(T)": 9.881, "ZBL": 25.1, "Kr–C": 24.55, "Molière": 33.2}, {"distance_Å": 1.4, "r²SCAN": 4.394, "LDA": 2.66, "PBE0": 4.878, "ωB97M-V": 4.918, "Hartree–Fock": 8.292, "MP2": 4.609, "CCSD(T)": 4.991, "ZBL": 17.98, "Kr–C": 17.28, "Molière": 23.05}, {"distance_Å": 1.5, "r²SCAN": 1.389, "LDA": -0.163, "PBE0": 1.866, "ωB97M-V": 1.907, "Hartree–Fock": 5.069, "MP2": 1.761, "CCSD(T)": 1.965, "ZBL": 13.05, "Kr–C": 12.25, "Molière": 16.08}, {"distance_Å": 1.6, "r²SCAN": -0.404, "LDA": -1.777, "PBE0": 0.04, "ωB97M-V": 0.017, "Hartree–Fock": 2.806, "MP2": 0.02, "CCSD(T)": 0.126, "ZBL": 9.583, "Kr–C": 8.734, "Molière": 11.27}, {"distance_Å": 1.8, "r²SCAN": -1.964, "LDA": -3.018, "PBE0": -1.609, "ωB97M-V": -1.743, "Hartree–Fock": 0.506, "MP2": -1.566, "CCSD(T)": -1.543, "ZBL": 5.341, "Kr–C": 4.507, "Molière": 5.599}], "closest_approach": {"about": "The turning point of a head-on collision with that energy in the centre-of-mass frame, by interpolating each method's energies.", "values": [{"energy_eV": 1, "distance_Å": {"r²SCAN": 1.518, "LDA": 1.452, "PBE0": 1.541, "ωB97M-V": 1.542, "Hartree–Fock": 1.73, "MP2": 1.537, "CCSD(T)": 1.546, "ZBL": 2.453, "Kr–C": 2.271, "Molière": 2.307}, "formulas'_errors_in_%_of_r²SCAN's_distance": {"ZBL": 61.6, "Kr–C": 49.6, "Molière": 52.0}, "of_the_methods_but_Hartree–Fock": {"spread_in_%_of_r²SCAN's_distance": 6.2, "against_ZBL": "all stop the atoms closer together"}}, {"energy_eV": 3, "distance_Å": {"r²SCAN": 1.44, "LDA": 1.391, "PBE0": 1.456, "ωB97M-V": 1.458, "Hartree–Fock": 1.59, "MP2": 1.45, "CCSD(T)": 1.46, "ZBL": 2.011, "Kr–C": 1.925, "Molière": 1.981}, "formulas'_errors_in_%_of_r²SCAN's_distance": {"ZBL": 39.7, "Kr–C": 33.7, "Molière": 37.6}, "of_the_methods_but_Hartree–Fock": {"spread_in_%_of_r²SCAN's_distance": 4.8, "against_ZBL": "all stop the atoms closer together"}}, {"energy_eV": 10, "distance_Å": {"r²SCAN": 1.289, "LDA": 1.26, "PBE0": 1.295, "ωB97M-V": 1.296, "Hartree–Fock": 1.359, "MP2": 1.288, "CCSD(T)": 1.298, "ZBL": 1.586, "Kr–C": 1.56, "Molière": 1.634}, "formulas'_errors_in_%_of_r²SCAN's_distance": {"ZBL": 23.0, "Kr–C": 21.0, "Molière": 26.7}, "of_the_methods_but_Hartree–Fock": {"spread_in_%_of_r²SCAN's_distance": 2.9, "against_ZBL": "all stop the atoms closer together"}}, {"energy_eV": 30, "distance_Å": {"r²SCAN": 1.099, "LDA": 1.085, "PBE0": 1.101, "ωB97M-V": 1.102, "Hartree–Fock": 1.124, "MP2": 1.099, "CCSD(T)": 1.103, "ZBL": 1.248, "Kr–C": 1.244, "Molière": 1.328}, "formulas'_errors_in_%_of_r²SCAN's_distance": {"ZBL": 13.6, "Kr–C": 13.2, "Molière": 20.8}, "of_the_methods_but_Hartree–Fock": {"spread_in_%_of_r²SCAN's_distance": 1.6, "against_ZBL": "all stop the atoms closer together"}}, {"energy_eV": 100, "distance_Å": {"r²SCAN": 0.861, "LDA": 0.855, "PBE0": 0.861, "ωB97M-V": 0.862, "Hartree–Fock": 0.868, "MP2": 0.861, "CCSD(T)": 0.862, "ZBL": 0.927, "Kr–C": 0.929, "Molière": 1.008}, "formulas'_errors_in_%_of_r²SCAN's_distance": {"ZBL": 7.6, "Kr–C": 7.9, "Molière": 17.1}, "of_the_methods_but_Hartree–Fock": {"spread_in_%_of_r²SCAN's_distance": 0.8, "against_ZBL": "all stop the atoms closer together"}}, {"energy_eV": 300, "distance_Å": {"r²SCAN": 0.655, "LDA": 0.653, "PBE0": 0.654, "ωB97M-V": 0.655, "Hartree–Fock": 0.656, "MP2": 0.655, "CCSD(T)": 0.655, "ZBL": 0.677, "Kr–C": 0.68, "Molière": 0.739}, "formulas'_errors_in_%_of_r²SCAN's_distance": {"ZBL": 3.4, "Kr–C": 3.8, "Molière": 12.8}, "of_the_methods_but_Hartree–Fock": {"spread_in_%_of_r²SCAN's_distance": 0.3, "against_ZBL": "all stop the atoms closer together"}}, {"energy_eV": 1000, "distance_Å": {"r²SCAN": 0.4552, "LDA": 0.4543, "PBE0": 0.4551, "ωB97M-V": 0.4553, "Hartree–Fock": 0.4556, "MP2": 0.4554, "CCSD(T)": 0.4554, "ZBL": 0.4533, "Kr–C": 0.4561, "Molière": 0.4801}, "formulas'_errors_in_%_of_r²SCAN's_distance": {"ZBL": -0.4, "Kr–C": 0.2, "Molière": 5.5}, "of_the_methods_but_Hartree–Fock": {"spread_in_%_of_r²SCAN's_distance": 0.3, "against_ZBL": "all stop the atoms farther apart"}}, {"energy_eV": 3000, "distance_Å": {"r²SCAN": 0.2951, "LDA": 0.2947, "PBE0": 0.2951, "ωB97M-V": 0.2951, "Hartree–Fock": 0.2953, "MP2": 0.2952, "CCSD(T)": 0.2952, "ZBL": 0.2954, "Kr–C": 0.2956, "Molière": 0.2972}, "formulas'_errors_in_%_of_r²SCAN's_distance": {"ZBL": 0.1, "Kr–C": 0.2, "Molière": 0.7}, "of_the_methods_but_Hartree–Fock": {"spread_in_%_of_r²SCAN's_distance": 0.2, "against_ZBL": "all stop the atoms closer together"}}]}, "momentum_transfer_cross_section": {"about": "The classical scattering integral of 1 − cos θ over the impact area, at that energy in the centre-of-mass frame, by our own quadrature. A calculated curve counts only where it's positive, so the pair's attraction is left out. The nuclear stopping is the energy that the moving atom loses to one at rest, integrated over the impact area, and so is that area times half its loss in a head-on collision. It's for the elements' mean masses, and leaves out electronic stopping.", "values": [{"energy_eV": 100, "area_Å²": {"r²SCAN": 2.76, "LDA": 2.72, "PBE0": 2.76, "ωB97M-V": 2.76, "MP2": 2.75, "CCSD(T)": 2.76, "ZBL": 3.26, "Kr–C": 3.27, "Molière": 3.82}, "formulas'_errors_in_%_of_r²SCAN's_area": {"ZBL": 18.1, "Kr–C": 18.6, "Molière": 38.4}, "nuclear_stopping": {"O on Ag": {"energy_in_the_laboratory_eV": 115, "eV_Å²": {"r²SCAN": 71.2, "ZBL": 84.1}}, "Ag on O": {"energy_in_the_laboratory_eV": 774, "eV_Å²": {"r²SCAN": 480.0, "ZBL": 567.0}}}}, {"energy_eV": 300, "area_Å²": {"r²SCAN": 1.64, "LDA": 1.63, "PBE0": 1.64, "ωB97M-V": 1.64, "MP2": 1.64, "CCSD(T)": 1.64, "ZBL": 1.8, "Kr–C": 1.82, "Molière": 2.16}, "formulas'_errors_in_%_of_r²SCAN's_area": {"ZBL": 9.8, "Kr–C": 10.7, "Molière": 31.4}, "nuclear_stopping": {"O on Ag": {"energy_in_the_laboratory_eV": 344, "eV_Å²": {"r²SCAN": 127.0, "ZBL": 140.0}}, "Ag on O": {"energy_in_the_laboratory_eV": 2323, "eV_Å²": {"r²SCAN": 858.0, "ZBL": 942.0}}}}, {"energy_eV": 1000, "area_Å²": {"r²SCAN": 0.841, "LDA": 0.837, "PBE0": 0.84, "ωB97M-V": 0.841, "MP2": 0.841, "CCSD(T)": 0.841, "ZBL": 0.85, "Kr–C": 0.86, "Molière": 0.988}, "formulas'_errors_in_%_of_r²SCAN's_area": {"ZBL": 1.1, "Kr–C": 2.3, "Molière": 17.5}, "nuclear_stopping": {"O on Ag": {"energy_in_the_laboratory_eV": 1148, "eV_Å²": {"r²SCAN": 217.0, "ZBL": 220.0}}, "Ag on O": {"energy_in_the_laboratory_eV": 7742, "eV_Å²": {"r²SCAN": 1460.0, "ZBL": 1480.0}}}}, {"energy_eV": 3000, "area_Å²": {"r²SCAN": 0.385, "LDA": 0.384, "PBE0": 0.385, "ωB97M-V": 0.385, "MP2": 0.385, "CCSD(T)": 0.385, "ZBL": 0.383, "Kr–C": 0.387, "Molière": 0.41}, "formulas'_errors_in_%_of_r²SCAN's_area": {"ZBL": -0.4, "Kr–C": 0.5, "Molière": 6.6}, "nuclear_stopping": {"O on Ag": {"energy_in_the_laboratory_eV": 3445, "eV_Å²": {"r²SCAN": 298.0, "ZBL": 297.0}}, "Ag on O": {"energy_in_the_laboratory_eV": 23227, "eV_Å²": {"r²SCAN": 2010.0, "ZBL": 2000.0}}}}]}, "electronic_states": {"about": "In r²SCAN. The screening is the energy as a share of the bare nuclei's repulsion. The spin is the excess of electrons with one spin over those with the other, or 2S. Where S² is well over S(S + 1), the determinant mixes several spin states, and its spin needn't be the true ground state's. Other methods' spins are given where their lowest configuration's differs. A dipole is positive if the second atom's end is. The next configuration's energy is over the lowest's, and is given only where one that was run lies within 1 eV. It has to differ in its numbers of σ, π, δ or φ electrons, or of doubly filled orbitals.", "values": [{"distance_Å": 0.2, "screening": 0.263, "electrons": "24 σ, 23 π, 8 δ", "spin": 1, "S²": 0.76, "highest_filled_level_eV": -5.74, "dipole_D": -0.19, "starts_tried": 7}, {"distance_Å": 0.25, "screening": 0.204, "electrons": "23 σ, 24 π, 8 δ", "spin": 1, "S²": 0.76, "highest_filled_level_eV": -5.28, "dipole_D": 2.64, "next_configuration_eV": 0.07, "starts_tried": 14}, {"distance_Å": 0.3, "screening": 0.16, "electrons": "23 σ, 24 π, 8 δ", "spin": 1, "S²": 0.75, "highest_filled_level_eV": -5.45, "dipole_D": 2.49, "next_configuration_eV": 0.85, "starts_tried": 9}, {"distance_Å": 0.35, "screening": 0.128, "electrons": "23 σ, 24 π, 8 δ", "spin": 1, "S²": 0.75, "highest_filled_level_eV": -5.67, "dipole_D": 2.25, "next_configuration_eV": 0.98, "starts_tried": 9}, {"distance_Å": 0.4, "screening": 0.104, "electrons": "23 σ, 24 π, 8 δ", "spin": 1, "S²": 0.75, "highest_filled_level_eV": -5.75, "dipole_D": 1.75, "next_configuration_eV": 0.57, "starts_tried": 8}, {"distance_Å": 0.45, "screening": 0.0858, "electrons": "24 σ, 23 π, 8 δ", "spin": 1, "S²": 0.76, "highest_filled_level_eV": -5.87, "dipole_D": -2.39, "next_configuration_eV": 0.64, "starts_tried": 7}, {"distance_Å": 0.5, "screening": 0.0701, "electrons": "24 σ, 23 π, 8 δ", "spin": 1, "S²": 0.76, "highest_filled_level_eV": -5.38, "dipole_D": -1.55, "starts_tried": 9}, {"distance_Å": 0.6, "screening": 0.0457, "electrons": "24 σ, 23 π, 8 δ", "spin": 1, "S²": 0.76, "highest_filled_level_eV": -5.19, "dipole_D": -1.65, "starts_tried": 9}, {"distance_Å": 0.7, "screening": 0.03, "electrons": "24 σ, 23 π, 8 δ", "spin": 1, "S²": 0.76, "highest_filled_level_eV": -5.19, "dipole_D": -2.19, "starts_tried": 7}, {"distance_Å": 0.8, "screening": 0.0202, "electrons": "24 σ, 23 π, 8 δ", "spin": 1, "S²": 0.75, "highest_filled_level_eV": -5.14, "dipole_D": -2.51, "starts_tried": 6}, {"distance_Å": 0.9, "screening": 0.0137, "electrons": "24 σ, 23 π, 8 δ", "spin": 1, "S²": 0.75, "highest_filled_level_eV": -5.14, "dipole_D": -2.4, "next_configuration_eV": 0.86, "starts_tried": 6}, {"distance_Å": 1.0, "screening": 0.00921, "electrons": "24 σ, 23 π, 8 δ", "spin": 1, "S²": 0.75, "highest_filled_level_eV": -5.32, "dipole_D": -1.84, "next_configuration_eV": 0.48, "starts_tried": 6}, {"distance_Å": 1.1, "screening": 0.00606, "electrons": "24 σ, 23 π, 8 δ", "spin": 1, "S²": 0.75, "highest_filled_level_eV": -5.61, "dipole_D": -0.96, "next_configuration_eV": 0.22, "starts_tried": 6}, {"distance_Å": 1.2, "screening": 0.00382, "electrons": "24 σ, 23 π, 8 δ", "spin": 1, "S²": 0.75, "highest_filled_level_eV": -5.81, "dipole_D": 0.06, "next_configuration_eV": 0.07, "starts_tried": 6}, {"distance_Å": 1.3, "screening": 0.00224, "electrons": "24 σ, 23 π, 8 δ", "spin": 1, "S²": 0.75, "highest_filled_level_eV": -5.92, "dipole_D": 1.11, "next_configuration_eV": 0.06, "starts_tried": 9}, {"distance_Å": 1.4, "screening": 0.00114, "electrons": "24 σ, 23 π, 8 δ", "spin": 1, "S²": 0.76, "highest_filled_level_eV": -5.99, "dipole_D": 2.04, "next_configuration_eV": 0.16, "starts_tried": 11}, {"distance_Å": 1.5, "screening": 0.000385, "electrons": "24 σ, 23 π, 8 δ", "spin": 1, "S²": 0.76, "highest_filled_level_eV": -5.95, "dipole_D": 2.81, "next_configuration_eV": 0.34, "starts_tried": 11}, {"distance_Å": 1.6, "screening": -0.000119, "electrons": "24 σ, 23 π, 8 δ", "spin": 1, "S²": 0.76, "highest_filled_level_eV": -5.87, "dipole_D": 3.39, "next_configuration_eV": 0.54, "starts_tried": 11}, {"distance_Å": 1.8, "screening": -0.000653, "electrons": "24 σ, 23 π, 8 δ", "spin": 1, "S²": 0.77, "highest_filled_level_eV": -5.73, "dipole_D": 4.13, "next_configuration_eV": 0.91, "starts_tried": 11}]}, "convergence_with_the_basis": [{"distance_Å": 0.3, "r²SCAN_eV": {"double_zeta": 2897.7, "triple_zeta": 2883.1, "quadruple_zeta": 2881.7}, "triple_over_quadruple_in_%": 0.0}, {"distance_Å": 0.7, "r²SCAN_eV": {"double_zeta": 237.8, "triple_zeta": 232.4, "quadruple_zeta": 231.6}, "triple_over_quadruple_in_%": 0.3}, {"distance_Å": 1.1, "r²SCAN_eV": {"double_zeta": 30.51, "triple_zeta": 29.81, "quadruple_zeta": 29.72}, "triple_over_quadruple_in_%": 0.3}, {"distance_Å": 1.4, "r²SCAN_eV": {"double_zeta": 4.546, "triple_zeta": 4.394, "quadruple_zeta": 4.378}, "triple_over_quadruple_in_%": 0.4}], "against_VASP": {"about": "How close VASP's PAW files can come. These are other runs than those above: r²SCAN without spin and with Fermi smearing of 0.3 eV, for the pair and its atoms, so that both codes treat spin and occupations alike. The values are free energies. VASP had its PBE-made files, a cubic box of 11 Å and the stated cutoff. Its error is against PySCF with all electrons, and includes those of its frozen cores, its overlapping spheres, its cutoff and its box, and that of PySCF's basis. The box's reached 3.5% in tests with Cs, at 3 eV. VASP's error is given as a percentage only where the all-electron repulsion is over 3 eV. A null is a run that didn't converge or finish, as VASP's may not where its spheres overlap far.", "values": [{"distance_Å": 0.8, "all_electrons_eV": 134.4, "VASP_eV": {"O and Ag at 400 eV": 129.1, "O and Ag_pv at 400 eV": 164.7, "O_h_GW and Ag_sv_GW at 900 eV": 149.8}, "error_in_%": {"O and Ag at 400 eV": -4.0, "O and Ag_pv at 400 eV": 22.5, "O_h_GW and Ag_sv_GW at 900 eV": 11.5}}, {"distance_Å": 0.9, "all_electrons_eV": 80.21, "VASP_eV": {"O and Ag at 400 eV": 81.26, "O and Ag_pv at 400 eV": 96.21, "O_h_GW and Ag_sv_GW at 900 eV": 85.69}, "error_in_%": {"O and Ag at 400 eV": 1.3, "O and Ag_pv at 400 eV": 19.9, "O_h_GW and Ag_sv_GW at 900 eV": 6.8}}, {"distance_Å": 1.0, "all_electrons_eV": 47.84, "VASP_eV": {"O and Ag at 400 eV": 49.79, "O and Ag_pv at 400 eV": 55.44, "O_h_GW and Ag_sv_GW at 900 eV": 49.75}, "error_in_%": {"O and Ag at 400 eV": 4.1, "O and Ag_pv at 400 eV": 15.9, "O_h_GW and Ag_sv_GW at 900 eV": 4.0}}, {"distance_Å": 1.1, "all_electrons_eV": 27.75, "VASP_eV": {"O and Ag at 400 eV": 29.03, "O and Ag_pv at 400 eV": 31.04, "O_h_GW and Ag_sv_GW at 900 eV": 28.5}, "error_in_%": {"O and Ag at 400 eV": 4.6, "O and Ag_pv at 400 eV": 11.8, "O_h_GW and Ag_sv_GW at 900 eV": 2.7}}, {"distance_Å": 1.2, "all_electrons_eV": 15.12, "VASP_eV": {"O and Ag at 400 eV": 15.73, "O and Ag_pv at 400 eV": 16.49, "O_h_GW and Ag_sv_GW at 900 eV": 15.41}, "error_in_%": {"O and Ag at 400 eV": 4.0, "O and Ag_pv at 400 eV": 9.0, "O_h_GW and Ag_sv_GW at 900 eV": 1.9}}, {"distance_Å": 1.3, "all_electrons_eV": 7.235, "VASP_eV": {"O and Ag at 400 eV": 7.473, "O and Ag_pv at 400 eV": 7.804, "O_h_GW and Ag_sv_GW at 900 eV": 7.346}, "error_in_%": {"O and Ag at 400 eV": 3.3, "O and Ag_pv at 400 eV": 7.9, "O_h_GW and Ag_sv_GW at 900 eV": 1.5}}, {"distance_Å": 1.4, "all_electrons_eV": 2.389, "VASP_eV": {"O and Ag at 400 eV": 2.477, "O and Ag_pv at 400 eV": 2.628, "O_h_GW and Ag_sv_GW at 900 eV": 2.435}}, {"distance_Å": 1.5, "all_electrons_eV": -0.517, "VASP_eV": {"O and Ag at 400 eV": -0.476, "O and Ag_pv at 400 eV": -0.408, "O_h_GW and Ag_sv_GW at 900 eV": -0.497}}, {"distance_Å": 1.6, "all_electrons_eV": -2.195, "VASP_eV": {"O and Ag at 400 eV": -2.167, "O and Ag_pv at 400 eV": -2.133, "O_h_GW and Ag_sv_GW at 900 eV": -2.186}}, {"distance_Å": 1.8, "all_electrons_eV": -3.532, "VASP_eV": {"O and Ag at 400 eV": -3.506, "O and Ag_pv at 400 eV": -3.489, "O_h_GW and Ag_sv_GW at 900 eV": -3.526}}, {"distance_Å": 2.0, "all_electrons_eV": -3.63, "VASP_eV": {"O and Ag at 400 eV": -3.605, "O and Ag_pv at 400 eV": -3.597, "O_h_GW and Ag_sv_GW at 900 eV": -3.624}}]}, "run_times": ["a free atom's levels in PySCF, in r²SCAN and then Hartree–Fock, to choose its frozen core, 2 runs (1 atoms): 2 to 4 s each on 16 vCPUs (AMD EPYC).", "all-electron runs of a free atom in PySCF: a search of its configurations in r²SCAN, and then LDA, PBE0, ωB97M-V, Hartree–Fock, MP2 and CCSD(T), 2 runs (1 atoms): 7 to 135 s each on 16 vCPUs (AMD EPYC).", "all-electron runs of the pair at each distance in PySCF: a search of its configurations in r²SCAN, and then LDA, PBE0, ωB97M-V, Hartree–Fock, MP2 and CCSD(T) (2 atoms): 1,201 s on 32 vCPUs (Intel Xeon).", "a search of the pair's configurations, in all-electron Hartree–Fock in PySCF (2 atoms): 215 s on 16 vCPUs (AMD EPYC).", "all-electron runs of a free atom in PySCF, from each high-spin filling of its s and d orbitals: r²SCAN, LDA, PBE0, ωB97M-V, Hartree–Fock, MP2 and CCSD(T) (1 atoms): 34 s on 16 vCPUs (AMD EPYC).", "all-electron r²SCAN single points without spin in PySCF, of the pair and its atoms (2 atoms): 39 s on 16 vCPUs (AMD EPYC)."]}